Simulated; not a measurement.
{"material": "amorphous SiO₂/largely crystalline HfO₂ with an oxide layer of 75% Ge and 25% In", "family": "dipole layers between amorphous silica and largely crystalline hafnia", "design": {"dopant": "In", "codopant": "Ge", "share": 75}, "added_cations_1e14_per_cm2": {"Ge": 5.44, "In": 1.81}, "method": "Learned potentials made this structure. NEP89 quenched the two films, and PET-MAD relaxed them, and then, with every mass set to 25 u, melted the middle of the stack at 5000 K, held it at 3200 K for 4.5 ps, cooled it to 1400 K in 9 ps and then to 100 K, and relaxed it. r²SCAN at 500 eV (PAW, Γ point, dipole correction) then relaxed it for up to 12 steps, towards 0.12 eV/Å. Atoms tagged 0 stayed where the potentials put them, and those tagged 2 moved as one body. The undoped stacks' and crystalline oxides' values were calculated beforehand in the DFT code, with the same PAW files. A threshold shift is the vacuum step of a blank, which is the same stack with a layer of HfO₂, less this stack's.", "check_against_measurements": "This method missed its check: for six elements, differences between mean shifts were 0.32 V off, where 0.25 was allowed and predicting no change gives 0.44. That supports a large change's direction, and not its size. The other quantities are unchecked. No measured shift was compared for Ge. No measured shift was compared for In.", "limits": "There is no silicon channel, gate metal or fixed charge, and the layer was put at the interface by hand. The potentials have no explicit long-range electrostatics. PET-MAD's energies favour large dipoles more than r²SCAN's do, so it probably exaggerates differences between layers. The slab's free faces can set its gap. The melt's height is fixed by an assumed volume for each oxide, which the added thickness mostly repeats.", "note": "This is one small glass. Its step scatters from glass to glass by 0.6 to 1.2 V, depending on the layer, so only the mean of many is a prediction. A state's shares are as the DFT code divides it among the atoms, and another division would give other shares.", "zero_of_the_shifts": "The blank only adds HfO₂ to HfO₂, which should shift nothing, yet its vacuum step lies 0.26 ± 0.05 V from that of the stack with no layer, for an unknown cause. So the zero of these shifts is unsure by about that much, and those from the blank were mostly more negative than the measured ones. This layer's mean shift is negative from the blank and positive from the stack with no layer, so the calculation doesn't show which way it moves a threshold.", "threshold_shift_of_all_cells_V": {"mean": -0.107, "standard_error": 0.071, "cells": 124, "mean_from_the_stack_with_no_layer": 0.168}, "r2SCAN": {"vacuum_step_hafnia_less_silica_eV": -1.422, "slab_gap_eV": 3.665, "highest_filled_state_shares": {"O": 0.95, "Si": 0.0, "Hf": 0.03, "Ge": 0.01, "In": 0.0}, "lowest_empty_state_shares": {"O": 0.56, "Si": 0.02, "Hf": 0.07, "Ge": 0.07, "In": 0.28}, "threshold_shift_V": -0.205, "largest_force_left_eV_per_angstrom": 0.114, "dopants": {"Ge": {"effective_coordination_number": 4.26, "oxygen_bond_angstrom": 1.784, "share_of_its_oxygens_on_Si": 0.15, "share_of_its_oxygens_on_Hf": 0.81}, "In": {"effective_coordination_number": 4.59, "oxygen_bond_angstrom": 2.134, "share_of_its_oxygens_on_Si": 0.4, "share_of_its_oxygens_on_Hf": 0.6}}, "Si_O_Si_bridges": 44, "oxygens_on_one_Si": 8, "O_O_bonds": 0}, "structure_from_the_learned_potentials": {"cell_angstrom": [10.5, 10.5, 29.0], "elements": "O O O Si O Si Si Si O O O O O O Si O Si Si O O O O O O Si O Si O O Si Si Si O Si O O O Si Si O O O O O O O O Si O O O Si O Si O O O O O O Si O Si O Si O Si O Si O Si O O O O O O O Hf O O O O O O Hf Hf Hf O Hf O Hf O O Hf O O O O O O O O O O Hf O O Hf O O O O Hf O Hf Hf O O O O Hf O Hf O O Hf O O O Hf Hf O O Hf Hf Hf Hf O Hf Hf O O Hf O O Ge Ge O O O Ge O O Ge In O O O O Ge O Ge O O In O", "tags": "10100011111111100111100011000101010111110011101110101110000000100111000011211211212212221111122212121121122211221111222221211221111121222221222111111111111111111111111", "positions_angstrom": [[5.424, 7.905, 11.584], [4.009, 0.845, 5.78], [1.746, 1.982, 11.803], [4.506, 9.771, 5.895], [3.148, 3.468, 6.248], [2.521, 4.906, 6.844], [3.486, 4.826, 9.757], [9.122, 2.994, 9.293], [6.027, 0.832, 12.371], [0.462, 4.118, 12.19], [2.078, 2.426, 17.742], [10.311, 9.186, 12.208], [2.113, 4.174, 10.248], [7.974, 8.173, 12.53], [5.709, 2.278, 13.159], [4.399, 2.02, 8.14], [7.486, 9.611, 6.087], [4.828, 2.214, 9.643], [4.115, 2.527, 12.921], [3.879, 1.284, 10.557], [8.101, 0.032, 11.256], [7.993, 0.663, 5.945], [10.472, 0.589, 6.33], [8.596, 8.468, 5.672], [6.586, 0.447, 10.844], [8.354, 5.384, 12.353], [9.773, 7.464, 6.228], [3.448, 8.718, 5.184], [9.188, 4.302, 8.358], [3.236, 1.479, 12.029], [3.411, 1.947, 6.843], [0.579, 5.15, 13.413], [0.634, 7.739, 5.339], [1.082, 3.229, 11.042], [2.069, 1.305, 7.501], [3.227, 0.084, 12.762], [0.329, 6.596, 12.643], [8.847, 9.125, 11.514], [0.903, 7.98, 11.969], [8.151, 3.491, 10.492], [2.666, 6.396, 6.136], [0.243, 10.16, 8.725], [9.021, 8.497, 10.027], [4.667, 3.755, 10.034], [4.121, 3.573, 16.375], [9.349, 5.873, 6.155], [5.938, 9.824, 9.861], [2.822, 9.448, 13.812], [1.004, 7.966, 10.297], [8.902, 1.745, 8.224], [6.357, 1.779, 9.946], [9.834, 4.478, 6.869], [2.232, 8.282, 12.835], [7.324, 4.491, 11.464], [0.024, 2.637, 9.999], [1.863, 9.152, 7.024], [10.144, 7.732, 7.805], [6.03, 9.548, 5.314], [9.42, 3.087, 6.064], [0.948, 4.583, 7.018], [9.185, 1.55, 6.623], [3.348, 5.159, 8.201], [5.423, 6.83, 10.406], [7.209, 9.273, 7.649], [2.166, 7.961, 5.91], [6.503, 3.522, 12.501], [10.414, 8.584, 9.181], [6.481, 5.604, 10.641], [1.078, 0.036, 7.385], [4.611, 9.432, 7.493], [5.838, 8.989, 8.447], [5.655, 7.423, 8.836], [4.278, 9.041, 14.5], [8.201, 7.654, 19.884], [1.614, 4.287, 23.764], [6.153, 0.812, 20.132], [9.833, 4.604, 14.347], [4.053, 0.778, 23.814], [2.467, 9.609, 19.745], [6.937, 9.278, 15.249], [1.649, 2.54, 21.807], [0.436, 0.906, 19.987], [1.613, 0.787, 23.76], [6.866, 7.781, 23.764], [6.622, 8.533, 17.702], [5.49, 4.281, 22.29], [0.242, 4.283, 22.288], [8.159, 6.03, 23.388], [0.499, 4.069, 19.98], [6.938, 2.635, 19.718], [3.918, 0.776, 16.353], [7.905, 7.468, 16.351], [4.54, 9.486, 18.809], [4.056, 4.28, 23.814], [5.49, 0.779, 22.291], [9.303, 0.782, 23.816], [6.393, 0.736, 16.962], [1.651, 9.531, 21.806], [5.336, 6.069, 18.34], [9.306, 4.282, 23.814], [5.675, 4.266, 20.143], [0.561, 8.165, 20.072], [9.622, 2.534, 21.998], [8.772, 2.273, 18.9], [8.644, 10.011, 19.243], [8.157, 9.529, 23.39], [9.627, 9.535, 22.0], [4.374, 2.529, 22.001], [6.732, 9.441, 19.587], [3.124, 0.911, 20.152], [6.9, 6.032, 21.805], [9.625, 6.032, 21.995], [5.674, 7.702, 20.169], [2.075, 4.151, 16.123], [3.004, 7.476, 19.574], [9.351, 4.331, 18.114], [8.156, 2.532, 23.391], [4.375, 9.528, 21.998], [6.902, 9.526, 21.807], [6.865, 4.284, 23.761], [1.615, 7.78, 23.758], [4.357, 4.35, 18.387], [1.651, 6.028, 21.802], [1.671, 5.791, 19.551], [10.335, 6.164, 18.782], [4.376, 6.029, 21.998], [0.239, 0.785, 22.291], [9.429, 8.289, 17.324], [4.117, 7.87, 16.866], [3.066, 4.167, 19.913], [5.129, 9.519, 16.463], [1.956, 2.444, 19.743], [9.307, 7.78, 23.811], [8.144, 4.407, 19.838], [0.242, 7.781, 22.286], [5.494, 7.779, 22.291], [2.906, 6.029, 23.386], [2.905, 2.531, 23.389], [4.055, 7.779, 23.815], [7.004, 6.016, 19.629], [2.907, 9.528, 23.388], [6.899, 2.53, 21.808], [6.862, 0.78, 23.761], [1.673, 0.744, 16.492], [9.26, 7.176, 14.868], [3.922, 6.183, 10.473], [9.787, 3.017, 15.116], [9.683, 0.777, 18.735], [0.368, 4.523, 16.914], [8.698, 3.165, 16.49], [2.677, 5.381, 17.754], [4.467, 7.656, 18.577], [10.043, 0.679, 17.012], [1.839, 9.987, 14.957], [5.184, 2.075, 16.424], [5.944, 8.372, 13.457], [6.002, 2.095, 14.766], [9.068, 1.647, 14.276], [5.761, 2.875, 18.026], [7.94, 5.852, 17.653], [9.712, 7.839, 18.976], [1.888, 5.094, 14.358], [8.301, 6.645, 13.532], [1.016, 2.48, 15.337], [1.747, 9.974, 18.001], [8.054, 0.732, 15.744], [6.773, 6.692, 14.472]]}, "structure_after_r2SCAN": {"cell_angstrom": [10.5, 10.5, 29.0], "elements": "O O O Si O Si Si Si O O O O O O Si O Si Si O O O O O O Si O Si O O Si Si Si O Si O O O Si Si O O O O O O O O Si O O O Si O Si O O O O O O Si O Si O Si O Si O Si O Si O O O O O O O Hf O O O O O O Hf Hf Hf O Hf O Hf O O Hf O O O O O O O O O O Hf O O Hf O O O O Hf O Hf Hf O O O O Hf O Hf O O Hf O O O Hf Hf O O Hf Hf Hf Hf O Hf Hf O O Hf O O Ge Ge O O O Ge O O Ge In O O O O Ge O Ge O O In O", "tags": "10100011111111100111100011000101010111110011101110101110000000100111000011211211212212221111122212121121122211221111222221211221111121222221222111111111111111111111111", "positions_angstrom": [[5.368, 7.914, 11.507], [4.009, 0.845, 5.78], [1.665, 2.035, 11.837], [4.506, 9.771, 5.895], [3.148, 3.468, 6.248], [2.521, 4.906, 6.844], [3.457, 4.825, 9.756], [9.11, 2.989, 9.279], [5.978, 0.822, 12.319], [0.287, 4.171, 12.027], [1.889, 2.439, 17.49], [10.298, 9.24, 12.128], [2.092, 4.157, 10.229], [7.926, 8.25, 12.432], [5.648, 2.287, 13.066], [4.399, 2.02, 8.14], [7.486, 9.611, 6.087], [4.79, 2.232, 9.639], [4.049, 2.491, 12.874], [3.799, 1.311, 10.506], [8.106, 0.113, 11.2], [7.993, 0.663, 5.945], [10.472, 0.589, 6.33], [8.596, 8.468, 5.672], [6.58, 0.475, 10.8], [8.257, 5.442, 12.247], [9.773, 7.464, 6.228], [3.448, 8.718, 5.184], [9.188, 4.302, 8.358], [3.148, 1.479, 11.968], [3.411, 1.947, 6.843], [0.414, 5.183, 13.259], [0.634, 7.739, 5.339], [1.025, 3.237, 10.995], [2.069, 1.305, 7.501], [3.102, 0.037, 12.594], [0.156, 6.641, 12.532], [8.829, 9.194, 11.449], [0.83, 7.983, 11.885], [8.132, 3.48, 10.468], [2.666, 6.396, 6.136], [0.243, 10.16, 8.725], [8.987, 8.538, 9.978], [4.637, 3.765, 10.045], [3.898, 3.592, 16.14], [9.349, 5.873, 6.155], [5.932, 9.84, 9.846], [2.707, 9.425, 13.668], [0.97, 7.947, 10.235], [8.902, 1.745, 8.224], [6.322, 1.807, 9.926], [9.834, 4.478, 6.869], [2.171, 8.203, 12.744], [7.267, 4.495, 11.387], [0.02, 2.597, 9.936], [1.863, 9.152, 7.024], [10.144, 7.732, 7.805], [6.03, 9.548, 5.314], [9.42, 3.087, 6.064], [0.948, 4.583, 7.018], [9.185, 1.55, 6.623], [3.348, 5.159, 8.201], [5.373, 6.817, 10.365], [7.209, 9.273, 7.649], [2.166, 7.961, 5.91], [6.429, 3.533, 12.416], [10.388, 8.598, 9.155], [6.418, 5.581, 10.546], [1.078, 0.036, 7.385], [4.611, 9.432, 7.493], [5.838, 8.989, 8.447], [5.655, 7.423, 8.836], [4.162, 9.07, 14.346], [7.943, 7.716, 19.645], [1.329, 4.349, 23.497], [5.859, 0.891, 19.884], [9.681, 4.652, 14.201], [3.768, 0.84, 23.547], [2.211, 9.653, 19.51], [6.762, 9.385, 15.079], [1.364, 2.602, 21.54], [0.16, 0.968, 19.728], [1.328, 0.849, 23.494], [6.58, 7.843, 23.498], [6.354, 8.542, 17.486], [5.205, 4.343, 22.024], [-0.043, 4.346, 22.022], [7.874, 6.092, 23.122], [0.228, 4.117, 19.722], [6.69, 2.692, 19.475], [3.7, 0.826, 16.114], [7.695, 7.55, 16.161], [4.276, 9.552, 18.581], [3.77, 4.342, 23.548], [5.205, 0.841, 22.025], [9.018, 0.845, 23.55], [6.164, 0.751, 16.849], [1.366, 9.594, 21.54], [5.08, 6.122, 18.088], [9.021, 4.344, 23.547], [5.408, 4.318, 19.884], [0.293, 8.24, 19.832], [9.337, 2.597, 21.732], [8.518, 2.336, 18.662], [8.34, 10.107, 18.998], [7.872, 9.592, 23.123], [9.342, 9.597, 21.734], [4.088, 2.592, 21.734], [6.452, 9.53, 19.336], [2.843, 0.962, 19.919], [6.615, 6.094, 21.538], [9.34, 6.094, 21.728], [5.403, 7.758, 19.916], [1.862, 4.161, 15.913], [2.738, 7.51, 19.334], [9.092, 4.382, 17.883], [7.87, 2.594, 23.124], [4.09, 9.591, 21.732], [6.616, 9.588, 21.541], [6.58, 4.346, 23.494], [1.33, 7.842, 23.491], [4.119, 4.406, 18.139], [1.366, 6.09, 21.535], [1.424, 5.831, 19.268], [10.083, 6.222, 18.528], [4.09, 6.092, 21.731], [-0.046, 0.847, 22.024], [9.197, 8.41, 17.119], [3.839, 7.94, 16.654], [2.799, 4.215, 19.651], [4.884, 9.571, 16.281], [1.692, 2.494, 19.483], [9.022, 7.842, 23.544], [7.879, 4.472, 19.601], [-0.043, 7.843, 22.019], [5.208, 7.841, 22.024], [2.621, 6.091, 23.12], [2.62, 2.593, 23.123], [3.77, 7.841, 23.548], [6.75, 6.083, 19.372], [2.622, 9.59, 23.122], [6.614, 2.592, 21.541], [6.577, 0.842, 23.494], [1.435, 0.763, 16.256], [9.149, 7.231, 14.758], [3.865, 6.19, 10.467], [9.577, 3.039, 14.899], [9.413, 0.833, 18.478], [0.173, 4.476, 16.765], [8.454, 3.217, 16.244], [2.457, 5.438, 17.496], [4.213, 7.708, 18.352], [9.821, 0.751, 16.777], [1.692, 9.967, 14.775], [4.973, 2.104, 16.257], [5.88, 8.493, 13.321], [5.917, 2.13, 14.676], [8.834, 1.698, 14.043], [5.568, 2.971, 17.769], [7.704, 5.92, 17.421], [9.458, 7.886, 18.744], [1.743, 5.114, 14.159], [8.21, 6.705, 13.413], [0.802, 2.49, 15.096], [1.5, 10.015, 17.771], [7.781, 0.829, 15.534], [6.661, 6.77, 14.324]]}, "run_times": ["melt and quench of 2 cells with the learned potential PET-MAD, 64 runs (167 atoms): 2,345 to 8,513 s each on 4 vCPUs (AMD EPYC, Intel Xeon).", "r²SCAN relaxation, 126 runs (167 atoms): 116 to 744 s each on 16 vCPUs (AMD EPYC, Intel Xeon).", "HSE06 single point, 4 runs (167 atoms): 436 to 985 s each on 16 vCPUs (AMD EPYC, Intel Xeon).", "r²SCAN relaxation (167 atoms): 988 s on 16 vCPUs (Intel Xeon)."]}